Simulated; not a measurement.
{"formula": "RbGdW2O8", "space_group": "C2/c", "property": "lattice thermal conductivity", "of": {"temperature_K": 300}, "method": {"name": "the phonons' Boltzmann equation with three-phonon, four-phonon and isotope scattering but none by spins, and wave-like tunnelling between branches, on forces from r²SCAN", "program": "The DFT code, phono3py 4.13 and FourPhonon 1.3, with our own scripts for the force constants", "known_error": "In our test of r²SCAN near 300 K on 44 crystals that are bonded in three dimensions, it lay typically 13% above single crystals' measured values and 50% above polycrystals', and one in ten was off by a factor of 2. None of those was a metal or a magnet, or held hydrogen."}, "notes": ["The conductivity is a mean over directions, for the perfect lattice as it is at 0 K, whether or not that survives to this temperature.", "The force constants were fitted to the forces in 70 randomly displaced supercells, with Born charges found by perturbation theory with PBEsol+U, on the crystal as relaxed in that, with a U of 6.2 eV on W.", "The forces are those of the antiferromagnetic state that was calculated, at 0 K. Heat that the spins carry is left out, and so is their scattering of phonons. That scattering would lower the lattice's part, above all where the spins are disordered. In our test at 300 K, MnF₂, MnO and MnTe, and NiO and Fe₂O₃ with a U, came out at 0.7 to 1.4 times their measured conductivities, but Cr₂O₃ at 3.4 times.", "The strongest bonds set the cubic forces' share, which says little of a loosely held atom.", "The carriers' medians are weighted by the heat that each mode carries, and that of the free path needn't be the product of the other two. These medians follow whichever modes still carry the heat, so more scattering can raise them.", "Branches are counted from the lowest at each wavevector.", "The phonons' mesh has 250 wavevectors, and a listed mode's share of the heat is that of all its equivalent wavevectors together. The modes nearest Γ also stand for the longer waves that the mesh misses, so their shares, and those of the lowest frequencies, depend on the mesh.", "Tunnelling between branches is in the conductivity, and is left out of the shares of the heat and of the medians.", "The heat capacity and the diffusivity too are the vibrations' alone.", "Wavevectors q are in the reciprocal axes of the conventional cell.", "The values leave out spin–orbit coupling.", "The remaining notes are on the crystal's structure and ground state.", "In a wide-gap oxide of Ti, V, Nb, Ta, Mo or W, the gap in r²SCAN is typically 0 to 15% below the measured edge of absorption, by our tests.", "r²SCAN can choose the wrong magnetic order, or give one to a crystal that really has none."], "caution": "The crystal's structure or ground state is in some doubt; see the notes after the results.", "values": {"conductivity_W_per_m_K": 2.9, "conductivity_by_axis_W_per_m_K": {"a": 2.6, "b": 2.5, "c": 3.4}, "principal_conductivities_W_per_m_K": [2.5, 2.6, 3.5], "isotopically_pure_conductivity_W_per_m_K": 2.9, "conductivity_in_100_nm_grains_W_per_m_K": 2.3, "conductivity_by_axis_within_one_100_nm_grain_W_per_m_K": {"a": 2.2, "b": 1.8, "c": 2.9}, "frequency_below_which_heat_is_carried_in_100_nm_grains_cm-1": {"50%": 60, "90%": 346}, "percent_of_heat_by_the_lowest_three_branches_in_100_nm_grains": 59, "lattice_thermal_diffusivity_mm2_per_s": 1.2, "isochoric_heat_capacity_MJ_per_m3_K": 2.32, "heat_carriers": {"median_free_path_nm": 18, "median_speed_km_per_s": 2.2, "median_lifetime_ps": 7.9, "percent_of_heat_capacity_that_carries_half_the_heat": 1.2}, "frequency_below_which_heat_is_carried_cm-1": {"50%": 52, "90%": 298}, "percent_of_heat_by_frequency_cm-1": {"0 to 50": 47, "50 to 100": 28, "100 to 150": 8, "150 to 200": 2, "200 to 250": 2, "250 to 300": 3, "300 to 350": 2, "350 to 400": 2, "400 to 450": 1, "over 450": 4}, "percent_of_heat_by_branch": {"1": 20, "2": 24, "3": 24, "4": 3, "5": 2, "6": 1, "7 to 72": 27}, "modes_that_carry_the_most_heat": [{"branch": 3, "at": "q = (0, 1/5, 0)", "equivalent_wavevectors": 2, "frequency_cm-1": 31, "speed_km_per_s": 4.7, "lifetime_ps": 43, "percent_of_heat": 5.0}, {"branch": 3, "at": "q = (1/5, 0, 0)", "equivalent_wavevectors": 2, "frequency_cm-1": 38, "speed_km_per_s": 4.5, "lifetime_ps": 18, "percent_of_heat": 3.0}, {"branch": 1, "at": "q = (1/5, 1/5, 0)", "equivalent_wavevectors": 4, "frequency_cm-1": 24, "speed_km_per_s": 2.2, "lifetime_ps": 45, "percent_of_heat": 2.7}, {"branch": 3, "at": "q = (1/5, 1/5, 0)", "equivalent_wavevectors": 4, "frequency_cm-1": 48, "speed_km_per_s": 4.4, "lifetime_ps": 9.3, "percent_of_heat": 2.2}, {"branch": 3, "at": "q = (1/5, 1/5, −1/5)", "equivalent_wavevectors": 4, "frequency_cm-1": 49, "speed_km_per_s": 4.0, "lifetime_ps": 9.5, "percent_of_heat": 2.0}, {"branch": 3, "at": "q = (0, 1/5, 1/5)", "equivalent_wavevectors": 4, "frequency_cm-1": 60, "speed_km_per_s": 4.0, "lifetime_ps": 10, "percent_of_heat": 1.9}, {"branch": 2, "at": "q = (1/5, 1/5, 0)", "equivalent_wavevectors": 4, "frequency_cm-1": 26, "speed_km_per_s": 2.5, "lifetime_ps": 21, "percent_of_heat": 1.6}, {"branch": 1, "at": "q = (1/5, 0, −1/5)", "equivalent_wavevectors": 2, "frequency_cm-1": 20, "speed_km_per_s": 2.5, "lifetime_ps": 29, "percent_of_heat": 1.6}], "heat_capacity_weighted_anharmonic_linewidth_percent_of_frequency": 1.7, "cubic_forces_at_classical_thermal_displacements_percent_of_harmonic": 15, "four_phonon_percent_of_heat_carrying_phonons_scattering": 7, "tunnelling_percent_of_conductivity": 10}, "structure": {"cell": {"a": 10.729, "b": 10.537, "c": 7.604, "beta": 130.53}, "sites": [["Rb", "4e", 0, 0.1977, 0.25], ["Gd", "4e", 0, 0.7726, 0.25], ["W", "8f", 0.1942, 0.499, 0.732], ["O", "8f", 0.0237, 0.3931, 0.9719], ["O", "8f", 0.1301, 0.0785, 0.6939], ["O", "8f", 0.1881, 0.4291, 0.4379], ["O", "8f", 0.2273, 0.1569, 0.1317]], "relaxed_in": "r²SCAN", "starting_structure": "a measured one from the Crystallography Open Database"}, "ground_state": {"method": "r²SCAN", "program": "dft", "energy_above_hull_meV_per_atom": 0, "magnetic_order": "antiferromagnetic", "kind_of_order_is_decided_in_this_method": false}, "notes_on_the_results": {"notes": ["The direction of the lowest principal value lies along b.", "The conductivity would be 7% higher without four-phonon scattering, and unchanged in the relaxation-time approximation.", "Our own correction for the longest sound waves, which phono3py's mesh samples poorly, gives 12% of the conductivity.", "The grains' walls are taken to scatter every phonon. The conductivity in grains includes 0.30 W/(m K) of tunnelling, which was calculated again with the walls' scattering added to the modes' widths. The values by axis within one grain include tunnelling.", "Tunnelling isn't calculated again for the mean values without four-phonon scattering and with one isotope of each element, but is held at 0.30 W/(m K).", "By the fitted force constants, the lowest optical mode at Γ is 70 cm⁻¹, with 38% of its kinetic energy on W, 30% on Gd and 25% on Rb; and the lowest mode of the waves that double the cell, at q = (1/2, 1/2, 0), is 46 cm⁻¹, with 50% of its kinetic energy on W, 19% on Rb, 16% on O and 15% on Gd. A mode can be low because its atoms are heavy, so these shares needn't show which atom is held most loosely.", "A separate calculation of its harmonic spectrum, by frozen waves, found no imaginary mode at its own wavevectors.", "The remaining notes are on the crystal's structure and ground state.", "Learned potentials relaxed some other structures of this formula and put them higher, and DFT didn't calculate them, so one may still be lower.", "The magnetic order is undecided, since the lowest states are too close to rank with confidence."]}, "run_times": {"this_property": ["Drawing of randomly displaced supercells: 3 s on 4 vCPUs (AMD EPYC).", "r²SCAN single point, 74 runs (spin-polarised): from 18 s (72 atoms, 4 k-points) to 92 s (120 atoms, 6 k-points) on 16 vCPUs (AMD EPYC), summing to 43 min.", "PBEsol+U single point (24 atoms, 3×3×3 k-mesh, spin-polarised): 25 s on 4 vCPUs (AMD EPYC).", "PBEsol+U single point (24 atoms, 5×5×5 k-mesh, spin-polarised): 28 s on 16 vCPUs (AMD EPYC).", "PBEsol+U relaxation (24 atoms, 3×3×3 k-mesh, spin-polarised, 7 steps): 22 s on 16 vCPUs (AMD EPYC).", "PBEsol+U single point with band energies, 3 runs (24 atoms, 5×5×5 k-mesh, spin-polarised): from 35 s (bands at 15 k-points) to 44 s (bands at 75 k-points) on 16 vCPUs (AMD EPYC), summing to 1.9 min.", "PBEsol+U DFPT permittivity and Born charges with their ground state (24 atoms, 3×3×3 k-mesh, further k-points of its own for the field's response, spin-polarised): 57 s on 16 vCPUs (AMD EPYC).", "phono3py and FourPhonon, phonon Boltzmann transport with three-phonon scattering and randomly sampled four-phonon processes, after a fit of force constants to given forces (24 atoms, 250 three-phonon q-points): 6.6 min on 16 vCPUs (AMD EPYC).", "Together these used 14 vCPU-hours."]}}